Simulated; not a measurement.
{"formula": "NaSnSb", "space_group": "P6_3mc", "property": "plasma frequency and Fermi velocity", "method": {"name": "r²SCAN+rVV10", "program": "The DFT code and BoltzTraP2 26.3.1", "known_error": "In our tests on 28 metals, its plasma frequencies missed the measured ones by 13% in the median and were mostly too high, most of all in the magnets Fe and FeSn, at 1.7 and 2.6 times the measured."}, "notes": ["BoltzTraP2 interpolated the bands from 546 irreducible k-points. The sums over the Fermi surface are at 300 K, without spin–orbit coupling. The plasma frequency is Drude's, unscreened. All electrons are taken to have one mean free path λ, which isn't calculated. Correlations that make electrons heavier are left out."], "caution": "Some of these results are doubtful; see the notes after them.", "structure": {"cell": {"a": 4.296, "c": 11.704}, "sites": [["Na", "2b", "1/3", "2/3", 0], ["Sn", "2a", 0, 0, 0.1919], ["Sb", "2b", "1/3", "2/3", 0.3178]], "relaxed_in": "r²SCAN+rVV10", "starting_structure": "a calculated one from the Materials Project"}, "values": {"plasma_frequency_eV": 0.32, "rms_fermi_velocity_1e5_m_per_s": 2.47, "resistivity_times_mean_free_path_1e-16_ohm_m2": null, "lowest_plasma_frequency_eV": 0.27, "highest_plasma_frequency_eV": 0.39, "resistivity_times_mean_free_path_along_best_axis_1e-16_ohm_m2": 928, "resistivity_times_mean_free_path_along_worst_axis_1e-16_ohm_m2": null}, "ground_state": {"method": "r²SCAN+rVV10", "program": "dft", "energy_above_hull_meV_per_atom": 0, "magnetic_order": "none"}, "notes_on_the_results": {"notes": ["The plasma frequency is 0.27 eV in the ab plane and 0.39 along c, with a root mean square of 0.32. On their own k-mesh, these sums have 0.020 states per eV and atom at the Fermi level.", "The resistivity times λ is 1700 × 10⁻¹⁶ Ω m² in the ab plane and 928 along c, with a harmonic mean of 1300. A product of over 999 isn't given as a value, since it is only rough, and the k-mesh's noise can make it far too low.", "In this method it has few carriers, whose number rests on a slight overlap of the bands, so these figures are only rough.", "The remaining notes are on the crystal's structure and ground state.", "The ground state's bands, in r²SCAN+rVV10, touch or overlap only slightly, and that functional can close a real gap."]}, "run_times": {"this_property": ["r²SCAN+rVV10 single point with band energies, 2 runs (6 atoms, 147 k-points): 15 s (bands at 48 k-points) and 23 s (bands at 108 k-points) on 4 vCPUs (Intel Xeon).", "r²SCAN+rVV10 single point with band energies, 5 runs (6 atoms, 147 k-points): from 8 s (bands at 240 k-points) to 15 s (bands at 320 k-points) on 16 vCPUs, summing to 59 s.", "BoltzTraP2, band interpolation and Boltzmann transport, 4 runs (6 atoms, 2 bands): from 3 s (48 irreducible k-points) to 4 s (546 irreducible k-points) on 4 vCPUs (AMD EPYC), summing to 13 s.", "Together these used 19 vCPU-minutes."]}}